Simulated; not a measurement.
{"formula": "LaVSe3", "space_group": "Pnma", "property": "refractive index and optical absorption", "method": {"name": "r²SCAN by independent particles, moved to HSE06's gap, without excitons, local fields, phonons or spin–orbit coupling", "program": "dft", "known_error": "We have no test on magnets, and in our tests on 54 other crystals with direct gaps over 1.2 eV, it missed the refractive index measured below the gap by 3% on average."}, "notes": ["HSE06 can open a false gap in a magnetic chalcogenide, pnictide or intermetallic compound of V, Cr, Fe, Co or Ni that is really a metal, or make a real gap far too wide: in one of our tests three times the measured one.", "The onsets share the error of HSE06's gap. In our tests on 44 magnetic insulators of 3d metals, HSE06 missed the measured gap, mostly an edge of absorption, by 0.7 eV on average, and was usually too wide.", "The remaining notes are on the crystal's structure and ground state.", "r²SCAN can choose the wrong magnetic order, or give one to a crystal that really has none."], "caution": "Some of these results are doubtful; see the notes after them.", "values": {"refractive_index_at_long_wavelengths": 3.46, "electronic_permittivity": 12.0, "refractive_index_at_589_nm": 3.51, "refractive_index_at_589_nm_by_polarisation": {"along a": 3.29, "along b": 3.54, "along c": 3.68}, "birefringence_at_long_wavelengths": 0.21, "birefringence_at_589_nm": 0.391, "abbe_number": null, "onset_of_direct_absorption_at_1_per_μm_eV": 0.85, "onset_above_band_gap_eV": 0.17, "onset_of_direct_absorption_at_10_per_μm_eV": 1.35, "direct_absorption_at_589_nm_per_μm": 9.9, "efficiency_of_an_ideal_solar_cell_0.5_μm_thick_by_direct_absorption_percent": 20.4}, "structure": {"cell": {"a": 8.188, "b": 3.991, "c": 13.957}, "sites": [["La", "4c", 0.0847, 0.25, 0.1682], ["V", "4c", 0.361, 0.25, 0.9557], ["Se", "4c", 0.2022, 0.25, 0.7919], ["Se", "4c", 0.3336, 0.25, 0.5049], ["Se", "4c", 0.477, 0.25, 0.1149]], "relaxed_in": "r²SCAN", "starting_structure": "a calculated one from the Open Quantum Materials Database"}, "ground_state": {"method": "r²SCAN", "program": "dft", "energy_above_hull_meV_per_atom": 11, "magnetic_order": "ferromagnetic", "kind_of_order_is_decided_in_this_method": false}, "notes_on_the_results": {"notes": ["Every transition is moved up by 0.41 eV, which makes the least direct gap 0.70 eV, as in HSE06. That is also its band gap, to within 0.02 eV.", "The transition across r²SCAN's least direct gap, at Γ, is forbidden or nearly so: its Kane energy 2|p|²/m is under 0.01 eV. The first transition at that point whose mean Kane energy is 1 eV or more lies 1.47 eV higher.", "Some polarisation reaches 1 per μm at 0.76 eV, and at 0.86 eV all of them do, a spread of 0.10 eV. By axis, it is first reached at 0.86 eV along a, 0.86 eV along b and 0.76 eV along c.", "Up to 8 eV, the mean ε₂, smoothed by 0.1 eV, has peaks of 7.1 at 1.5 eV and 11 at 4.1 eV.", "Light of 589 nm lies above the direct gap, so the index there is the real part of a complex one, which we haven't tested and which can change fast with the wavelength. The mean index rises by 0.4428 from 656 to 486 nm, for an Abbe number of 5.7, which doesn't count, since the crystal absorbs at or near those wavelengths.", "Sunlight (AM1.5G) offers 61.0 mA/cm² above the band gap of 0.68 eV, of which a film 500 nm thick on a mirror, with no reflection at its front, absorbs 54.7. With only the radiative loss of a perfect absorber with that gap, a film's efficiency would be 20.4%. That is as uncertain as the absorption near the edge.", "The shift exceeds the gap that it corrects, so the strength of the absorption near the edge is uncertain. Where that absorption is strong, the index is uncertain too, even at long wavelengths. In a magnet one shift for all transitions is crude, and those within an ion's own shell, which colour many such crystals, are missing. r²SCAN misplaces the f levels of La, so the transitions from or to them are unreliable.", "The remaining notes are on the crystal's structure and ground state.", "The magnetic order is undecided, since the lowest states are too close to rank with confidence.", "The gap depends on the order: in r²SCAN and on the same k-points, another state, with opposed spins and no net moment, has a gap that is 0.28 eV wider.", "Calculated moments can open a gap as narrow as this crystal's in one that is really a metal, as r²SCAN's do in TaSe₂, though a real gap may also be wider."]}, "run_times": {"this_property": ["HSE06 single point with band energies, 3 runs (20 atoms, 24 k-points, spin-polarised): from 2.0 min (bands at 5 k-points) to 2.5 min (bands at 10 k-points) on 32 vCPUs (AMD EPYC), summing to 6.7 min.", "PBEsol+U single point, 6 runs (20 atoms, 6 k-points, spin-polarised): 13 to 30 s each on 4 vCPUs (AMD EPYC), summing to 1.9 min.", "PBEsol+U search for the lowest filling of the orbitals (20 atoms, 6 k-points, spin-polarised, light settings): 6.1 min on 4 vCPUs (AMD EPYC).", "r²SCAN single point with independent-particle optics (20 atoms, 84 k-points, 42-point k-mesh for the optics, 301 bands, k·p interpolation between the k-points, spin-polarised): 93 s on 16 vCPUs (AMD EPYC).", "r²SCAN single point with independent-particle optics (20 atoms, 84 k-points, 1 k-point for the optics, 93 empty bands, spin-polarised): 68 s on 16 vCPUs (AMD EPYC).", "Together these used 4.8 vCPU-hours."]}}